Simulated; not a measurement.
{"formula": "Mg2ZnSn", "space_group": "P4/mmm", "property": "orbital make-up of the electronic states", "method": {"name": "r²SCAN, with Löwdin's projections of the states", "program": "our DFT code", "known_error": "In our tests on 61 crystals, our DFT code and VASP agreed within 0.05 eV on a centre and 1 point on a share nine times in ten, but another choice of orbitals often changes a share by 10 to 60% of itself, and typically moves a centre by 0.1 eV, or by 0.3 for an early metal's d and 0.7 for a metal's p."}, "notes": ["Our DFT code projects the states on free atoms' orbitals, made orthogonal by Löwdin's method, and our own script averages over energy, so counts and shares are approximate.", "A shell's centre is the mean energy of the middle 80% of its filled states, over all its element's atoms, and its marks are the means around their 10% and 90% points. Its count includes its share of the bonds, so a formally empty shell has one too.", "In our tests against measurement (in arXiv:1505.05245 and arXiv:2007.11150), r²SCAN put the d states of Zn and Cd 1.6 to 3.2 eV too high.", "Energies are from the Fermi level, and states are counted down to −17 eV. A shell may have gaps between its marks, so its centre is a mean and needn't be a level. Weight in a distant band can pull a mark far out, and the centre too.", "Densities of states are of both spins, and are converged to about 5%, except beside narrow peaks and in dips. Those at the Fermi level are averaged over about 0.1 eV, so beside a steep edge they take in its tail.", "These states are calculated without spin–orbit coupling, which would split Sn 5p.", "The remaining notes are on the crystal's structure and ground state.", "r²SCAN puts grey tin, the reference for Sn, about 0.1 eV per atom too far below white tin, the metal (against the real difference in Mehl et al., arXiv:2010.07168). So a metal's formation energy can be about 0.1 eV too high for each Sn atom, as our fit to measured intermetallics also finds, with a wide scatter. That changes its energy above the hull only where elemental Sn is a competing phase."], "caution": "Some of these results are doubtful; see the notes after them.", "values": {"filled_shells": {"Zn 3d": {"electrons_per_atom": 10.0, "centre_eV": -7.57, "lower_mark_eV": -7.6, "upper_mark_eV": -7.5}, "Sn 5s": {"electrons_per_atom": 1.8, "centre_eV": -7.6, "lower_mark_eV": -9.5, "upper_mark_eV": -3.2}, "Sn 5p": {"electrons_per_atom": 4.1, "centre_eV": -2.97, "lower_mark_eV": -6.0, "upper_mark_eV": -0.7}}, "states_at_the_fermi_level_per_eV_per_atom": 0.31, "mean_states_per_eV_per_atom_in_ranges_from_the_fermi_level": {"−1.5 to 0 eV": 0.34, "−0.3 to 0 eV": 0.34, "0 to 0.3 eV": 0.3, "0 to 1.5 eV": 0.32}, "shares_at_the_fermi_level_percent": {"Sn 5p": 38, "Sn 5s": 3, "Zn 3d": 1, "the rest": 59}, "states_at_the_fermi_level_per_eV_per_atom_of_its_element": {"Zn 3d": 0.008, "Sn 5s": 0.032, "Sn 5p": 0.47}}, "structure": {"cell": {"a": 4.367, "c": 4.239}, "sites": [["Mg", "2e", 0, 0.5, 0.5], ["Zn", "1a", 0, 0, 0], ["Sn", "1c", 0.5, 0.5, 0]], "relaxed_in": "r²SCAN", "starting_structure": "a calculated one from the Alexandria database"}, "ground_state": {"method": "r²SCAN", "program": "our DFT code", "energy_above_hull_meV_per_atom": 132, "magnetic_order": "none"}, "notes_on_the_results": {"notes": ["Within 1.5 eV of the Fermi level the density of states, per eV and atom and averaged over about 0.1 eV, is highest (0.41) at the upper end of that range. Within 1.5 eV of the Fermi level it is lowest (0.29) at +0.35 eV.", "The rest of the states lies in shells that aren't named, such as most elements' outer s, or in no orbital, as between the atoms. At the Fermi level it is so large that the named shells are a poor description. Most metals' empty p shells aren't projected on, so their neighbours' counts and shares take in part of that weight."]}, "run_times": {"this_property": ["Our DFT code, r²SCAN single point with density of states (4 atoms, 576 k-points, 3,600-point k-mesh for the density of states): 16 s on 4 vCPUs (Intel Xeon)."]}}